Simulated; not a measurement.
{"defect": "a dangling bond on Ga, backed by three As", "passivant": "F", "place": "1.1 Å into the In₀.₅Ga₀.₅As from interface 1, the upper (110) face of In₀.₅Ga₀.₅As under Al₂O₃", "stack": "Al₂O₃ on In₀.₅Ga₀.₅As(110)", "series": ["one dangling bond's passivants (at H110, a dangling bond on Ga, backed by three As) in a stack of Al₂O₃ on In₀.₅Ga₀.₅As(110), by the passivant", "F on the dangling bonds in a stack of Al₂O₃ on In₀.₅Ga₀.₅As(110)"], "model": "The clean cell has 262 atoms and is 11.8 × 12.5 Å in the plane. It repeats 18 Å of In₀.₅Ga₀.₅As and 12 Å of amorphous Al₂O₃, with no vacuum. The cell is a periodic stack of 18 Å of In₀.₅Ga₀.₅As(110), at its own r²SCAN lattice in the plane, and 12 Å of amorphous Al₂O₃, of about 3.2 g/cm³. The alloy is ordered, with In and Ga in alternate (110) planes, and Ga in the outer ones. The channel's two faces have 8 Ga–O, 4 As–Al, 2 Ga–H and 2 As–H bonds. The film has just enough oxygen to close every shell. The learned potentials NEP89 and PET-MAD melted the film and cooled it over about 110 ps, with restraints that kept the faces' chosen bonds, the layers and a small dipole, and kept it from crystallising. It was chosen from several such quenches for a clean gap and a weak field in the channel, in r²SCAN. r²SCAN made and undid 12 defects in it, to let it settle, and relaxed its atoms and its period. A real interface has many local structures, and this is only one model. Its faces' As was allowed to bond to the film's metal but not to O, which sets a large dipole. Six As and two Ga atoms there are threefold. In HSE06 the film's bands, and probably its defects' levels with them, lie 1.5 eV lower against the channel than on a cation-terminated (001) face, and the barrier for electrons is 1.2 eV in place of 2.8. Measured barriers are nearer the latter.", "method": "Plane-wave PAW DFT in our DFT code, with waves that fade out about a cutoff of 510 eV and end at 561, the one k-point (¼, ¼, ¼) and 0.01 eV of Gaussian smearing. The meta-GGA r²SCAN and the screened hybrid HSE06 each relaxed all the atoms, at a fixed lattice. The learned potential PET-MAD, which knows no charge, relaxed 9 starts of the bare defect and 71 with the passivant, and proposed their forms. Rough neutral single points, and then the relaxed states' orbitals, suggested which charges could be stable with the Fermi level between about -1.6 and 1.3 eV on HSE06's scale below. No charge past ±4 was tried, nor past ±2 in a cell that differs from the clean one only by an O atom or an added H. r²SCAN relaxed the likeliest forms, and any that were built by rule, with the charge +1, 0 or −1 when bare and 0 with the passivant. In each charge that the passivated one held, it also relaxed any new form among the lowest two that another learned potential found from those forms and 32 or more distortions. For the passivated defect that search had two rounds, whose starts and forms are counted together, repeats included. The second had more and other distortions, and handed up to twice as many forms to r²SCAN. HSE06 relaxed the lowest of them, and further starts. Each charge's lowest state was then solved again with a free spin and a search for lower electronic states. A charge counts only if it stays at the defect, and its periodic images are removed by this study's own solution of Komsa and Pasquarello's model for layered dielectrics. The single points are only of the charges that HSE06 holds. So small a cell can't show a shallow level. A layer's band edges are calculated apart, in the same functional on a k-mesh, and lined up by the potential at its inner atoms. They are the bulk material's, and lack a thin layer's confinement, though a monolayer's are those of the lone sheet. A crystal's have r²SCAN's shift from spin–orbit coupling, which nothing else has, and a glass's lie in the tails of its bands. No energy has vibrations or temperature.", "known_errors": "Against 10 measured activation energies of H₂'s reaction with dangling bonds and of the H's loss, with zero-point terms, HSE06 was 0.35 eV off on average (16% of their size). That missed our marks, but beat predicting no change between like cases. The others' mean misses were: HISS 0.36 eV (17%), r²SCAN 0.39 eV (18%). At the Si and Ge of a channel, its barriers counted from H₂ in the gas were on average 0.33 eV too low (21%), and its energies to free an H atom 0.48 eV too high (18%). Some of the measured barriers count from H₂ dissolved in the oxide, which could move that first error by 0.1 eV (6%) either way. Those are all in Si, SiGe, SiC or SiO₂, and no other material's, passivant's or step's energy was checked. r²SCAN's anharmonic X–H stretches were on average 2.6% from 12 measured ones, some of them on free surfaces. That failed our check, as it did no better between like cases than predicting no change. Against 10 measured levels of dangling bonds at Si and SiC under SiO₂, HSE06 was 0.58 eV off on average (28% of the gap). That failed our check, as it did no better between like cases than predicting no change. On Si its +1/0 levels were on average 0.31 eV too low (28%), and its 0/−1 levels 0.13 eV too high (12%). On SiC those of a C adatom over a second-layer C, which may not be the measured centre, were 2.01 eV too high (62%). Against 46 measured levels of main-group defects in bulk crystals, placed in the middle of such stacks' channels, HSE06 gave a value for 43, and was 0.13 eV off on average (7% of the gap). That missed our marks, but beat predicting no change between like cases. Against 24 measured levels of transition metals placed likewise, HSE06 was 0.18 eV off on average (13% of the gap). That passed our check. Against 9 measured levels in insulators, which are less surely assigned, HSE06 gave a value for 7, and was 0.54 eV off on average (8% of the insulator's calculated gap), mostly too low. That missed our marks, but beat predicting no change between like cases. Against 36 measured valence offsets at insulators, HSE06 was 0.73 eV off on average (36% of their size), mostly too low. That missed our marks, but beat predicting no change between like cases. HSE06's isotropic hyperfine couplings were a median of 22% from 9 measured ones. That missed our marks, but beat predicting no change between like cases. This stack's HSE06 barrier for holes from In₀.₅Ga₀.₅As into amorphous Al₂O₃, as a mean over its interfaces, is 1.04 eV (39%) over one laboratory's measurement. This stack's HSE06 barrier for electrons from the valence edge of In₀.₅Ga₀.₅As into amorphous Al₂O₃, as a mean over its interfaces, is 1.63 eV (48%) under the median of 2 laboratories' measurements. A 4×4 k-mesh moved r²SCAN's formation energies of seven defects by up to 0.03 eV (about 1%) in a stack on Si that is 12 Å wide, and a Si vacancy's by 0.18 eV (about 5%) in one of 11 Å. The search for forms had one round unless the method says two, and it can miss a lower one, above all in a glass. After one round, a harder search put some charge over 0.1 eV lower in r²SCAN in 18 of 70 random defects, by 0.55 eV on average (19% of those formation energies) and up to 1.3. After two, a third round did so in 8 of 50 others, by 0.47 eV on average (23% of those formation energies) and up to 1.0. A state with fewer than two unpaired electrons had our DFT code's light search for lower electronic states, and its standard one lowered none of 180 such states. In 139 defects, VASP's r²SCAN levels on the same structures differed by 0.02 eV on average (0.8% of the first layer's HSE06 gap). In 73 cases drawn at random, a wider search from another seed found a passivated form over 0.1 eV lower in r²SCAN for 21, by up to 3.44 eV (74% of its binding energy). In 69 cases, VASP's r²SCAN binding energy on the same structures differed by 0.03 eV on average (0.5%).", "notes": ["The stack was built round an H atom at this site, so a larger passivant may have less room than one that was there as the insulator grew.", "In each charge the search preferred forms in which the passivant stays as a cap on that atom. One with other bonds can be lower.", "In HSE06 the passivant isn't only a cap, as it also bonds to other atoms: in charge 0, Al204. Such a charge's energies aren't those of one bond.", "The lone interstitial: In HSE06's charge −1 it brings the new bond Ga28–F263.", "Bare: At a level outside the gap of In₀.₅Ga₀.₅As, one of the two charges would in time give its carrier to those bands. It stays at the defect here, since this thin cell's gap is wider or its own atoms hold it.", "With the passivant: No other charge was run, as no form had an orbital at the defect that could take one in that range. This cell can't show a shallow level."], "conventions": "Edges, levels and orbitals count from each functional's own valence edge of In₀.₅Ga₀.₅As, where that layer comes nearest to the bare defect, though a lone interstitial inside that layer counts from the edge at its own place. A built-in field makes that edge vary with depth, which moves any energy that changes the charge. A binding energy is what it takes to remove the passivant, and a reaction energy is negative where passivation gives energy off. An energy at an edge or at mid-gap has the Fermi level there in In₀.₅Ga₀.₅As, and each defect in its lowest held charge. Atoms keep their numbers in the clean stack, added ones follow those, and z runs across the layers. Each near atom is at its periodic image nearest the defect, so a bond may cross the cell's edge. An IAO charge is an atom's charge in our DFT code's intrinsic atomic orbitals.", "band_edges_eV": {"HSE06": {"In₀.₅Ga₀.₅As": {"valence": 0.0, "conduction": 0.52}, "amorphous Al₂O₃": {"valence": -4.1, "conduction": 1.34}}, "HISS": {"In₀.₅Ga₀.₅As": {"valence": 0.0, "conduction": 0.84}, "amorphous Al₂O₃": {"valence": -4.69, "conduction": 1.82}}, "TASK": {"In₀.₅Ga₀.₅As": {"valence": 0.0, "conduction": 0.83}, "amorphous Al₂O₃": {"valence": -3.77, "conduction": 2.35}}, "r²SCAN": {"In₀.₅Ga₀.₅As": {"valence": 0.0, "conduction": 0.19}, "amorphous Al₂O₃": {"valence": -3.48, "conduction": 0.9}}, "G₀W₀ from HSE06, in the bulk crystal, on HSE06's scale, with no like correction to the defect's levels": {"known_error": "G₀W₀'s edges aren't shown to be better than the hybrids'. It has no vertex terms or vibrations, its gap of Si is 1.41 eV, or 26% over the 1.12 measured at room temperature, and a start from r²SCAN made seven crystals' gaps 6 to 15% narrower.", "In₀.₅Ga₀.₅As": {"valence": -0.53, "conduction": 0.14}}}, "binding_energy_eV": {"against a free F atom": {"with both in charge 0": {"HSE06": 5.82, "HISS": 6.01, "r²SCAN": 6.05}, "at the valence edge": {"HSE06": 4.8, "HISS": 4.83, "r²SCAN": 5.32}, "at mid-gap": {"HSE06": 5.06, "HISS": 5.25, "r²SCAN": 5.42}, "at the conduction edge": {"HSE06": 5.32, "HISS": 5.67, "r²SCAN": 5.51}}, "against interstitial F, as found at one place 8.0 Å into the In₀.₅Ga₀.₅As": {"at the valence edge, where HSE06 gives that the charge −1": {"HSE06": 2.2, "r²SCAN": 2.12}, "at mid-gap, where HSE06 gives that the charge −1": {"HSE06": 2.2, "r²SCAN": 2.12}, "at the conduction edge, where HSE06 gives that the charge −1": {"HSE06": 2.2, "r²SCAN": 2.12}}}, "reaction_energy_at_mid-gap_eV": {"exchanging atoms with F₂ molecules": {"HSE06": -4.29, "HISS": -4.6, "r²SCAN": -4.56}, "from HF, giving off 1/2 H₂": {"HSE06": -1.38, "HISS": -1.56, "r²SCAN": -1.74}}, "effect on the gap of In₀.₅Ga₀.₅As": {"bare, it has the charge +1 across the gap, as a fixed charge or an ionised donor; with the passivant, it is neutral across the gap": ["HSE06", "HISS", "r²SCAN"]}, "lowest_held_charges_as_the_Fermi_level_rises_through_that_gap": {"bare": {"HSE06": ["+1"], "HISS": ["+1"], "TASK": ["+1"], "r²SCAN": ["+1"]}, "passivated": {"HSE06": ["0"], "HISS": ["0"], "r²SCAN": ["0"]}}, "charge_transition_levels_eV": {"bare": {"+1/0, which are never the lowest together in HSE06": {"HSE06": 1.02, "HISS": 1.18, "TASK": 0.91, "r²SCAN": 0.73}, "+1/−1": {"HSE06": 0.93, "HISS": 1.12, "TASK": 0.87, "r²SCAN": 0.68}, "0/−1, which are never the lowest together in HSE06": {"HSE06": 0.83, "HISS": 1.06, "TASK": 0.84, "r²SCAN": 0.64}}, "passivated": "No deep level was found."}, "agreement_of_the_functionals": {"spread_of_the_binding_energy_at_mid-gap": "0.36 eV, or 7% of HSE06's binding energy", "all_give_the_reaction_with_the_elements_one_sign": true, "all_give_one_effect_on_the_gap": true}, "bare_at_mid-gap_in_HSE06": [{"charge": "+1", "net_spin_moment_mu_B": 0, "atoms": [{"atom": "Ga100", "bonds_angstrom": {"As89": 2.387, "As102": 2.402, "As99": 2.45}, "bond_angles_degrees": [107.7, 118.4, 132.8], "iao_charge": 0.22, "iao_charge_in_the_clean_stack": 0.06}], "largest_move_of_a_host_atom_angstrom": {"within 5 Å": 0.45, "beyond": 0.12}, "included_correction_for_periodic_images_eV": 0.06}], "passivated_in_HSE06": [{"charge": "0", "net_spin_moment_mu_B": 0, "atoms": [{"atom": "F263", "bonds_angstrom": {"Al204": 1.827, "Ga100": 2.025}, "bond_angles_degrees": [147.2], "iao_charge": -0.51}, {"atom": "Ga100", "bonds_angstrom": {"F263": 2.025, "As102": 2.433, "As89": 2.447, "As99": 2.505}, "bond_angles_degrees": [82.0, 105.7, 106.1, 108.6, 111.9, 134.7], "iao_charge": 0.35, "iao_charge_in_the_clean_stack": 0.06}], "new_bonds_angstrom": {"Ga100–F263": 2.02, "Al204–F263": 1.83}, "largest_move_of_a_host_atom_angstrom": {"within 5 Å": 0.55, "beyond": 0.22}, "included_correction_for_periodic_images_eV": 0.0, "near_atoms_angstrom": {"Ga100": [-0.4, 0.3, -0.88], "F263": [0.4, -0.3, 0.88], "As102": [-1.97, -1.49, -0.38], "Al204": [0.84, -1.7, 1.97], "As89": [1.48, 0.56, -2.42], "As99": [-1.4, 2.56, -0.45], "O111": [0.49, -3.07, 0.87], "O244": [0.23, 1.57, 2.85], "O203": [2.28, -0.64, 2.28], "O124": [-0.73, -1.36, 2.96], "Al172": [-1.09, 0.38, 3.14], "Ga101": [-0.48, -3.37, -0.73], "O231": [-2.19, 1.45, 2.34], "Al153": [-0.9, 2.87, 1.92], "Al210": [1.89, 0.91, 3.02], "In90": [-3.1, -1.56, -2.64], "Ga78": [0.09, 0.53, -4.5], "O252": [1.55, -3.08, 3.01], "In88": [-3.05, 2.56, -2.51]}}], "higher_forms_with_the_passivant": {"charge 0": {"HSE06": [{"eV_higher": 0.18, "net_spin_moment_mu_B": 0, "new_bonds_angstrom": {"Ga100–F263": 2.17, "Al210–F263": 1.73}, "broken_bonds_angstrom": {"Al210–O241": 2.78}}], "r²SCAN": [{"eV_higher": 0.17, "net_spin_moment_mu_B": 0, "new_bonds_angstrom": {"Ga100–F263": 2.16, "Al210–F263": 1.73}, "broken_bonds_angstrom": {"Al210–O241": 2.76}}, {"eV_higher": 0.52, "net_spin_moment_mu_B": 0, "new_bonds_angstrom": {"Ga100–F263": 2.02, "Al153–F263": 2.0}}, {"eV_higher": 1.13, "net_spin_moment_mu_B": 0, "new_bonds_angstrom": {"Ga100–F263": 2.15, "Al172–O203": 1.85, "Al204–F263": 1.81}, "broken_bonds_angstrom": {"Al127–O196": 2.67, "Al163–O203": 3.64}}]}}, "run_times": ["r²SCAN relaxation in our DFT code, 21 runs (261 to 263 atoms): 149 to 666 s each on 16 vCPUs (AMD EPYC, AMD EPYC 9755, Intel Xeon, Intel Xeon 6975P-C, Intel Xeon Platinum 8375C).", "search of the defect's forms with the learned potential PET-MAD, 5 runs (261 to 263 atoms): 184 to 607 s each on 16 vCPUs (AMD EPYC, Intel Xeon).", "r²SCAN single point with a search for lower states in our DFT code, 7 runs (261 to 263 atoms): 116 to 270 s each on 32 vCPUs (AMD EPYC, AMD EPYC 9755, Intel Xeon).", "r²SCAN rough single points on the proposed forms in our DFT code, 8 runs (261 to 263 atoms): 105 to 354 s each on 16 vCPUs (AMD EPYC, AMD EPYC 9755, Intel Xeon).", "r²SCAN relaxation in our DFT code, 7 runs (261 to 263 atoms): 246 to 2,503 s each on 32 vCPUs (AMD EPYC, AMD EPYC 9755, Intel Xeon).", "HSE06 relaxation in our DFT code, 4 runs (261 to 262 atoms): 23 to 42 s each on one H200.", "HSE06 single point with a search for lower states in our DFT code, 4 runs (261 to 262 atoms): 55 to 63 s each on one H200.", "HISS single point with a search for lower states in our DFT code, 3 runs (261 atoms): 71 to 110 s each on one H200.", "HISS single point with a search for lower states in our DFT code (262 atoms): 85 s on one H100.", "TASK single point with a search for lower states in our DFT code, 4 runs (261 to 262 atoms): 113 to 167 s each on 32 vCPUs (AMD EPYC).", "relaxations with a learned potential, and not DFT, 7 runs (262 to 263 atoms): 6 to 15 s each on one shared H100.", "r²SCAN single point with a search for lower states in our DFT code, 2 runs (262 to 263 atoms): 16 to 20 s each on one H100.", "HSE06 relaxation in our DFT code, 8 runs (262 to 263 atoms): 22 to 77 s each on one H100.", "HSE06 single point with a search for lower states in our DFT code (262 atoms): 1,220 s on 60 vCPUs (AMD EPYC).", "HISS single point with a search for lower states in our DFT code (262 atoms): 1,449 s on 60 vCPUs (Intel Xeon).", "r²SCAN relaxation in our DFT code, 6 runs (263 atoms): 14 to 23 s each on one H100.", "HSE06 single point with a search for lower states in our DFT code, 3 runs (263 atoms): 56 to 62 s each on one H100."]}